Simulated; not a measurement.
{"formula": "Cu2WS4", "space_group": "P-42m", "property": "Raman spectrum", "method": {"name": "harmonic modes at Γ, from force constants by displacements in r²SCAN+rVV10, and Born charges and Raman tensors by perturbation theory in r²SCAN, with Placzek's formula for a powder's areas at 532 nm and 300 K, off resonance", "program": "The DFT code, with our own scripts for the modes, their symmetries and their areas", "known_error": "In our tests on 40 insulators, half of 110 measured Raman lines were met within 1.4%, and nine in ten within 7%; the line of largest area was the one that is measured strongest in 8 of 10 crystals (whose spectra we took from memory), and no efficiency was set against a measured one."}, "notes": ["Strongest means of largest area. Widths aren't calculated, and a narrow line may stand taller.", "Only a few kinds of bond are examined in naming a mode's motion, so it may also stretch others.", "Polar modes are given at their transverse frequencies, with only the Raman area that is scattered within about 15 cm⁻¹ of those. Their longitudinal and oblique waves scatter at other frequencies, and are left out of the lines, the total and the shares.", "Copper's filled 3d levels lie too high in r²SCAN, which often makes the gap far too narrow, so the electrons' response may be several times too large.", "Stability away from Γ wasn't calculated.", "The values leave out spin–orbit coupling.", "The remaining notes are on the crystal's structure and ground state.", "r²SCAN+rVV10 puts Cu's and Ag's filled d levels too high, so such a compound's gap is typically 0.6 to 1.1 eV too narrow, and can close."], "caution": "Some of these results are doubtful; see the notes after them.", "structure": {"cell": {"a": 5.384, "c": 5.188}, "sites": [["Cu", "2e", 0.5, 0, 0], ["W", "1a", 0, 0, 0], ["S", "4n", 0.2394, 0.2394, 0.2487]], "relaxed_in": "r²SCAN+rVV10", "starting_structure": "a calculated one from the Materials Project"}, "values": {"lines_allowed_by_symmetry": 11, "strongest_line_cm-1": 460, "strongest_line_percent_of_area": 48, "strongest_line_efficiency_1e-9_per_cm_per_sr": 1900, "total_efficiency_1e-9_per_cm_per_sr": 4100, "lines": [{"frequency_cm-1": 101, "symmetry": "E", "area_percent_of_strongest": 9, "kinetic_energy_and_motion": "Cu 65%, S 26%"}, {"frequency_cm-1": 107, "symmetry": "B2", "area_percent_of_strongest": 12, "kinetic_energy_and_motion": "W 40%, Cu 34%, S 25%"}, {"frequency_cm-1": 199, "symmetry": "E", "area_percent_of_strongest": 1, "kinetic_energy_and_motion": "S 44%, Cu 29%, W 27%"}, {"frequency_cm-1": 203, "symmetry": "E", "area_percent_of_strongest": 4, "kinetic_energy_and_motion": "Cu 57%, S 42%; stretches Cu–S"}, {"frequency_cm-1": 214, "symmetry": "B2", "area_percent_of_strongest": 1, "kinetic_energy_and_motion": "S 65%, Cu 35%; stretches Cu–S"}, {"frequency_cm-1": 235, "symmetry": "A1", "area_percent_of_strongest": 43, "kinetic_energy_and_motion": "S 100%"}, {"frequency_cm-1": 275, "symmetry": "E", "area_percent_of_strongest": 8, "kinetic_energy_and_motion": "S 78%, Cu 18%; stretches Cu–S"}, {"frequency_cm-1": 303, "symmetry": "B1", "area_percent_of_strongest": 28, "kinetic_energy_and_motion": "S 100%; stretches Cu–S"}, {"frequency_cm-1": 445, "symmetry": "E", "area_percent_of_strongest": 2, "kinetic_energy_and_motion": "S 80%, W 18%; stretches W–S"}, {"frequency_cm-1": 445, "symmetry": "B2", "area_percent_of_strongest": "<1", "kinetic_energy_and_motion": "S 80%, W 18%; stretches W–S"}, {"frequency_cm-1": 460, "symmetry": "A1", "area_percent_of_strongest": 100, "kinetic_energy_and_motion": "S 100%; stretches W–S"}], "optical_modes_by_where_symmetry_allows_them": {"Raman": "2A1 + B1", "Raman and infrared": "3B2 + 5E", "neither Raman nor infrared": "2A2"}, "mean_electronic_permittivity": 5.81}, "ground_state": {"method": "r²SCAN+rVV10", "program": "dft", "energy_above_hull_meV_per_atom": 46, "magnetic_order": "none"}, "notes_on_the_results": {"notes": ["In the vibration at 460 cm⁻¹, with the largest move of an atom taken as 0.1 Å, the first-order changes of length include +0.10 Å for W–S (2.23 Å long) and +0.04 Å for Cu–S (2.30 Å long).", "With a least direct gap of only 1.89 eV in r²SCAN+rVV10, the Raman strengths are rough, and in our test a gap of 1.2 eV gave ZnO the wrong strongest line. They grow fast as a gap narrows, so any error in the gap shows in them, and a laser of 2.33 eV that is near the real gap, or above it, gives other strengths, by resonance.", "The remaining notes are on the crystal's structure and ground state.", "Another structure of this formula, a measured one (COD 7117863) in space group I-42m, lies 7 meV per atom below the crystal."]}, "run_times": {"this_property": ["r²SCAN+rVV10 finite-difference Γ-point phonons with their ground state (7 atoms, 96 k-points): 31 s on 16 vCPUs (AMD EPYC).", "r²SCAN DFPT permittivity and Born charges with their ground state (7 atoms, 96 k-points, further k-points of its own for the field's response): 28 s on 4 vCPUs (AMD EPYC).", "r²SCAN DFPT Raman tensors and χ⁽²⁾ with their ground state (7 atoms, 5×5×5 k-mesh, further k-points of its own for the field's response): 72 s on 16 vCPUs (Intel Xeon).", "Together these used 29 vCPU-minutes."]}}